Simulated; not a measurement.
{"formula": "Rb2S", "space_group": "Fm-3m", "property": "surface energy and band edges", "of": {"face": "(1 1 1)", "termination": "Rb, with S at 1.11 Å beneath it as cut"}, "method": {"name": "r²SCAN+rVV10 on a slab, with HSE06 for the band edges that are marked so", "program": "dft", "known_error": "In our tests on ten faces, ionisation energies were on average 0.4 eV off in HSE06 and 0.8 in r²SCAN, and up to 1.1 and 1.7 too low (MgO), and seven faces' affinities 0.3 and 0.4 eV off on average, and up to 0.9 and 1.2; the surface energy is untested."}, "notes": ["The cut breaks 7.8 Rb–S (3.34 Å) bonds per nm², for the two new faces together.", "The slab is bare and stoichiometric. A learned potential (PET-OMat) chose its cut and starting positions, from which r²SCAN+rVV10 relaxed it, with its middle held. A reconstruction may have been missed.", "The remaining notes are on the crystal's structure and ground state.", "The gap in r²SCAN+rVV10 is typically 20 to 30% too narrow, by our tests."], "values": {"surface_energy_J_per_m2": 0.23, "ionisation_energy_eV": 3.05, "electron_affinity_eV": 0.77, "ionisation_energy_hse06_eV": 3.42, "electron_affinity_hse06_eV": 0.45, "gap_at_face_eV": 2.28, "tensile_surface_stress_averaged_over_directions_N_per_m": 0.5, "outer_atoms_move_out_from_slab_middle_A": {"Rb": 0.02}}, "structure": {"cell": {"a": 7.707}, "sites": [["Rb", "8c", 0.25, 0.25, 0.25], ["S", "4a", 0, 0, 0]], "relaxed_in": "r²SCAN+rVV10", "starting_structure": "a measured one from the Crystallography Open Database", "slab": {"atoms": 18, "thickness_A": 26.7, "surface_cell": {"a": 5.45, "b": 5.45, "gamma": 120.0}}}, "ground_state": {"method": "r²SCAN+rVV10", "program": "dft", "energy_above_hull_meV_per_atom": 0, "magnetic_order": "none"}, "run_times": {"this_property": ["The learned potential PET-OMat, first guess at the structure, which DFT may not use (3 atoms): 10 s on 4 vCPUs (AMD EPYC).", "The learned potential PET-OMat, screening and relaxations of candidate slabs, 3 runs (at most 128 atoms): from 27 s (1 face) to 57 s (8 faces) on 16 vCPUs, summing to 1.9 min.", "r²SCAN+rVV10 relaxation in a fixed cell (12 atoms, 9 k-points, cell with vacuum, 4 steps): 12 s on 4 vCPUs (Intel Xeon).", "r²SCAN+rVV10 relaxation in a fixed cell, 7 runs (cell with vacuum): from 7 s (18 atoms, 9 k-points, 2 steps) to 31 s (48 atoms, 6 k-points, 4 steps) on 16 vCPUs (AMD EPYC), summing to 2.4 min.", "r²SCAN+rVV10 single point, 12 runs: from 5 s (3 atoms, 108 k-points) to 27 s (36 atoms, 3 k-points, cell with vacuum) on 4 vCPUs (AMD EPYC), summing to 2.8 min.", "r²SCAN+rVV10 single point, 4 runs (8 k-points, cell with vacuum): from 18 s (36 atoms) to 34 s (48 atoms) on 16 vCPUs (AMD EPYC), summing to 95 s.", "r²SCAN+rVV10 single point with band energies, 4 runs (cell with vacuum): from 9 s (18 atoms, 16 k-points, bands at 12 k-points) to 47 s (48 atoms, 8 k-points, bands at 18 k-points) on 16 vCPUs, summing to 1.9 min.", "r²SCAN+rVV10 single point with band energies, 2 runs (3 atoms, bands at 1 k-point): 4 s (5×5×5 k-mesh) and 4 s (4×4×4 k-mesh) on 4 vCPUs (Intel Xeon).", "HSE06 single point with band energies (3 atoms, 5×5×5 k-mesh, bands at 1 k-point): 9 s on 16 vCPUs (AMD EPYC).", "HSE06 single point, 4 runs (cell with vacuum): from 14 s (12 atoms, 9 k-points) to 40 s (36 atoms, 3 k-points) on 16 vCPUs (AMD EPYC), summing to 1.8 min.", "Together these used 2.8 vCPU-hours.", "These runs were for 4 cuts of its faces together."]}}